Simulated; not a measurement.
{"material": "amorphous SiO₂/largely crystalline HfO₂ with an oxide layer of 50% Nd and 50% W", "family": "dipole layers between amorphous silica and largely crystalline hafnia", "design": {"dopant": "W", "codopant": "Nd", "share": 50}, "added_cations_1e14_per_cm2": {"Nd": 3.63, "W": 3.63}, "method": "Learned potentials made this structure. NEP89 quenched the two films, and PET-MAD relaxed them, and then, with every mass set to 25 u, melted the middle of the stack at 5000 K, held it at 3200 K for 4.5 ps, cooled it to 1400 K in 9 ps and then to 100 K, and relaxed it. r²SCAN in our DFT code at 500 eV (PAW, Γ point, dipole correction) then relaxed it for up to 12 steps, towards 0.12 eV/Å. Atoms tagged 0 stayed where the potentials put them, and those tagged 2 moved as one body. The undoped stacks' and crystalline oxides' values were calculated beforehand in our DFT code, with the same PAW files. A threshold shift is the vacuum step of a blank, which is the same stack with a layer of HfO₂, less this stack's. The learned potential is poor for open 4f shells, so it melted La in place of Nd, and only the DFT relaxation tells the two apart. There Nd is trivalent, with its 4f electrons held in the core, so their levels are left out of the gap.", "check_against_measurements": "This method missed its check: for six elements, differences between mean shifts were 0.32 V off, where 0.25 was allowed and predicting no change gives 0.44. That supports a large change's direction, and not its size. The other quantities are unchecked. No measured shift was compared for Nd. No measured shift was compared for W.", "limits": "There is no silicon channel, gate metal or fixed charge, and the layer was put at the interface by hand. The potentials have no explicit long-range electrostatics. PET-MAD's energies favour large dipoles more than r²SCAN's do, so it probably exaggerates differences between layers. The slab's free faces can set its gap. The melt's height is fixed by an assumed volume for each oxide, which the added thickness mostly repeats.", "note": "This is one small glass. Its step scatters from glass to glass by 0.6 to 1.2 V, depending on the layer, so only the mean of many is a prediction. A state's shares are as our DFT code divides it among the atoms, and another division would give other shares.", "caution": "Some of these results are doubtful; see the notes after them.", "zero_of_the_shifts": "The blank only adds HfO₂ to HfO₂, which should shift nothing, yet its vacuum step lies 0.26 ± 0.05 V from that of the stack with no layer, for an unknown cause. So the zero of these shifts is unsure by about that much, and those from the blank were mostly more negative than the measured ones.", "threshold_shift_of_all_cells_V": {"mean": -0.322, "standard_error": 0.081, "cells": 128, "mean_from_the_stack_with_no_layer": -0.058}, "r2SCAN": {"vacuum_step_hafnia_less_silica_eV": 0.863, "slab_gap_eV": 2.529, "highest_filled_state_shares": {"O": 0.95, "Si": 0.0, "Hf": 0.05, "W": 0.0, "Nd": 0.0}, "lowest_empty_state_shares": {"O": 0.57, "Si": 0.41, "Hf": 0.0, "W": 0.0, "Nd": 0.01}, "threshold_shift_V": -2.688, "largest_force_left_eV_per_angstrom": 0.101, "dopants": {"Nd": {"effective_coordination_number": 5.35, "oxygen_bond_angstrom": 2.359, "share_of_its_oxygens_on_Si": 0.29, "share_of_its_oxygens_on_Hf": 0.43}, "W": {"effective_coordination_number": 4.44, "oxygen_bond_angstrom": 1.824, "share_of_its_oxygens_on_Si": 0.11, "share_of_its_oxygens_on_Hf": 0.53}}, "Si_O_Si_bridges": 43, "oxygens_on_one_Si": 9, "O_O_bonds": 0}, "structure_from_the_learned_potentials": {"cell_angstrom": [10.5, 10.5, 30.0], "elements": "O Si O O O O O O Si Si O O O Si O O O Si O O Si O O O Si Si O Si Si Si Si O O O O O O Si Si O Si O Si O O O O O Si Si O O O Si O O O Si O O Si O Si O O Si Si O O O O O Hf O O O Hf O O O O O O O O O Hf O Hf O O O O O O O Hf O O O O O Hf O Hf O O O Hf O Hf Hf Hf O O O Hf O Hf Hf O O O Hf Hf O Hf O Hf O O Hf O O O Hf O Hf Hf Hf O Hf O O O O W O O Nd O O O O O W O O O Nd O O O W O O Nd O Nd W", "tags": "11000011000111110101000110110001100010001001010111000100100101010110100021211122221122221212212211122111121222221212111121122122212211111212211111111111111111111111111111", "positions_angstrom": [[9.481, 4.366, 12.29], [0.662, 1.318, 9.182], [7.84, 9.416, 5.62], [8.157, 5.403, 7.409], [1.144, 0.239, 5.866], [3.814, 4.537, 5.607], [6.372, 9.252, 10.596], [6.674, 1.022, 9.676], [5.002, 1.686, 6.142], [2.759, 5.348, 6.57], [5.724, 2.92, 5.396], [9.505, 7.844, 12.64], [6.966, 8.545, 12.985], [7.989, 7.297, 13.007], [6.988, 4.004, 11.384], [6.103, 4.427, 18.286], [7.448, 3.324, 8.917], [8.331, 4.924, 11.325], [1.737, 1.59, 7.988], [0.645, 9.826, 12.279], [8.158, 5.497, 5.781], [0.932, 2.723, 5.668], [3.029, 6.828, 5.988], [9.032, 5.04, 9.842], [9.854, 9.062, 11.668], [9.995, 9.21, 8.672], [9.962, 8.563, 10.141], [3.098, 10.317, 10.44], [6.322, 9.556, 6.186], [4.019, 7.942, 6.604], [8.679, 4.283, 8.459], [5.24, 5.611, 9.987], [7.683, 6.35, 11.752], [1.177, 5.092, 6.468], [6.14, 9.698, 7.804], [0.122, 8.522, 5.624], [3.528, 2.26, 15.081], [4.744, 5.787, 8.466], [5.435, 4.437, 5.851], [9.903, 0.354, 8.722], [5.418, 4.331, 11.032], [5.652, 0.36, 5.525], [0.051, 3.935, 6.246], [8.483, 1.411, 14.246], [9.838, 3.474, 7.641], [5.037, 3.056, 10.045], [8.956, 8.503, 7.66], [1.686, 0.309, 10.072], [2.022, 8.948, 12.682], [6.142, 2.414, 9.034], [4.578, 7.365, 8.04], [5.369, 8.294, 5.772], [9.338, 4.465, 5.292], [7.032, 9.808, 11.995], [8.583, 6.984, 5.381], [2.973, 9.179, 6.513], [0.157, 2.378, 10.223], [1.333, 9.26, 6.47], [5.412, 1.902, 7.687], [4.284, 10.337, 9.437], [9.041, 8.372, 6.038], [2.574, 4.544, 14.472], [1.845, 1.586, 6.369], [8.636, 10.162, 11.711], [5.596, 4.886, 7.413], [6.864, 1.364, 14.148], [5.934, 10.142, 9.321], [3.397, 1.702, 5.959], [0.176, 6.202, 14.516], [3.217, 5.222, 8.152], [0.969, 8.95, 8.027], [6.674, 5.241, 5.152], [6.499, 7.749, 24.422], [6.716, 1.748, 19.781], [10.455, 6.01, 24.795], [4.016, 6.019, 21.212], [0.127, 7.303, 20.619], [6.72, 6.536, 20.256], [2.397, 9.506, 24.842], [5.202, 9.498, 24.791], [2.716, 4.251, 23.018], [10.496, 4.262, 22.832], [4.008, 9.512, 21.147], [1.208, 2.984, 13.155], [2.398, 6.001, 24.836], [7.971, 0.752, 23.031], [6.497, 0.75, 24.418], [7.643, 9.503, 24.848], [10.181, 4.267, 20.681], [0.002, 0.753, 22.835], [8.377, 4.015, 19.338], [10.447, 2.514, 24.786], [2.721, 0.751, 23.027], [3.239, 6.946, 16.665], [5.252, 7.743, 22.833], [7.974, 7.756, 23.037], [5.239, 7.648, 20.731], [4.57, 0.17, 18.789], [8.164, 2.428, 17.152], [5.245, 4.248, 22.826], [2.391, 2.506, 24.837], [9.535, 0.567, 18.954], [8.199, 9.651, 19.614], [6.504, 9.569, 20.622], [4.596, 4.001, 14.402], [0.004, 7.767, 22.842], [3.367, 4.933, 18.695], [7.968, 4.257, 23.025], [3.836, 6.0, 23.309], [7.638, 2.503, 24.837], [9.086, 6.006, 23.321], [1.248, 4.255, 24.415], [2.519, 8.695, 16.135], [5.251, 0.745, 22.83], [1.841, 0.228, 20.281], [5.2, 5.994, 24.787], [4.889, 6.118, 17.604], [4.336, 7.812, 18.961], [2.82, 9.381, 19.257], [8.039, 6.146, 18.858], [5.196, 2.501, 24.784], [9.022, 7.914, 19.22], [10.252, 5.687, 19.088], [1.254, 7.756, 24.425], [1.248, 0.755, 24.42], [5.078, 5.169, 15.813], [3.837, 9.502, 23.314], [7.643, 5.999, 24.846], [9.081, 2.506, 23.312], [9.157, 5.998, 21.261], [10.453, 9.514, 24.806], [3.832, 2.502, 23.307], [1.253, 3.084, 20.193], [9.355, 2.477, 21.24], [9.552, 9.62, 21.151], [5.102, 0.762, 20.714], [1.981, 9.949, 17.513], [6.494, 4.25, 24.414], [0.117, 0.961, 20.664], [9.09, 9.506, 23.326], [2.722, 7.754, 23.03], [2.943, 4.357, 20.558], [4.004, 2.488, 21.082], [1.344, 5.61, 20.993], [9.057, 8.919, 15.614], [1.543, 7.893, 19.424], [1.794, 2.722, 14.932], [6.69, 6.901, 17.605], [5.58, 2.02, 17.336], [1.4, 5.596, 17.498], [4.39, 9.624, 16.372], [0.803, 1.186, 14.948], [1.924, 7.506, 12.049], [6.157, 2.786, 14.145], [0.694, 7.715, 16.459], [5.6, 0.229, 17.119], [4.55, 4.514, 12.365], [6.431, 0.607, 12.712], [8.072, 6.662, 14.451], [9.521, 0.575, 16.426], [1.037, 3.428, 16.384], [9.098, 6.056, 16.878], [2.295, 9.104, 14.221], [9.578, 7.173, 15.609], [3.276, 9.777, 11.894], [7.13, 10.049, 17.794], [1.244, 5.402, 12.729], [6.401, 0.441, 15.4], [9.841, 1.98, 12.402], [7.116, 2.97, 18.48]]}, "structure_after_r2SCAN": {"cell_angstrom": [10.5, 10.5, 30.0], "elements": "O Si O O O O O O Si Si O O O Si O O O Si O O Si O O O Si Si O Si Si Si Si O O O O O O Si Si O Si O Si O O O O O Si Si O O O Si O O O Si O O Si O Si O O Si Si O O O O O Hf O O O Hf O O O O O O O O O Hf O Hf O O O O O O O Hf O O O O O Hf O Hf O O O Hf O Hf Hf Hf O O O Hf O Hf Hf O O O Hf Hf O Hf O Hf O O Hf O O O Hf O Hf Hf Hf O Hf O O O O W O O Nd O O O O O W O O O Nd O O O W O O Nd O Nd W", "tags": "11000011000111110101000110110001100010001001010111000100100101010110100021211122221122221212212211122111121222221212111121122122212211111212211111111111111111111111111111", "positions_angstrom": [[9.48, 4.237, 12.235], [0.683, 1.296, 9.205], [7.84, 9.416, 5.62], [8.157, 5.403, 7.409], [1.144, 0.239, 5.866], [3.814, 4.537, 5.607], [6.404, 9.233, 10.601], [6.693, 1.014, 9.666], [5.002, 1.686, 6.142], [2.759, 5.348, 6.57], [5.724, 2.92, 5.396], [9.464, 7.76, 12.637], [6.948, 8.423, 12.994], [7.985, 7.189, 13.079], [6.996, 3.918, 11.346], [5.892, 4.019, 18.562], [7.448, 3.324, 8.917], [8.323, 4.86, 11.326], [1.737, 1.59, 7.988], [0.698, 9.649, 12.266], [8.158, 5.497, 5.781], [0.932, 2.723, 5.668], [3.029, 6.828, 5.988], [9.012, 5.046, 9.836], [9.856, 8.968, 11.686], [9.995, 9.21, 8.672], [9.938, 8.541, 10.125], [3.089, 10.165, 10.392], [6.322, 9.556, 6.186], [4.019, 7.942, 6.604], [8.679, 4.283, 8.459], [5.236, 5.575, 9.983], [7.659, 6.241, 11.819], [1.177, 5.092, 6.468], [6.14, 9.698, 7.804], [0.122, 8.522, 5.624], [3.441, 2.149, 15.268], [4.744, 5.787, 8.466], [5.435, 4.437, 5.851], [9.903, 0.354, 8.722], [5.418, 4.279, 11.045], [5.652, 0.36, 5.525], [0.051, 3.935, 6.246], [8.531, 1.387, 14.212], [9.838, 3.474, 7.641], [5.022, 3.036, 10.021], [8.956, 8.503, 7.66], [1.713, 0.278, 10.064], [2.026, 8.67, 12.647], [6.144, 2.404, 9.04], [4.578, 7.365, 8.04], [5.369, 8.294, 5.772], [9.338, 4.465, 5.292], [7.046, 9.708, 12.049], [8.583, 6.984, 5.381], [2.973, 9.179, 6.513], [0.194, 2.364, 10.236], [1.333, 9.26, 6.47], [5.412, 1.902, 7.687], [4.306, 10.332, 9.432], [9.041, 8.372, 6.038], [2.576, 4.345, 14.361], [1.845, 1.586, 6.369], [8.652, 10.098, 11.753], [5.596, 4.886, 7.413], [6.914, 1.198, 14.271], [5.952, 10.127, 9.341], [3.397, 1.702, 5.959], [0.122, 6.006, 14.393], [3.217, 5.222, 8.152], [0.969, 8.95, 8.027], [6.674, 5.241, 5.152], [6.628, 7.435, 24.562], [6.76, 1.423, 19.914], [10.584, 5.696, 24.936], [4.158, 5.689, 21.333], [0.196, 7.045, 20.794], [6.916, 6.349, 20.378], [2.526, 9.192, 24.983], [5.331, 9.184, 24.932], [2.845, 3.937, 23.159], [10.626, 3.948, 22.972], [4.112, 9.17, 21.269], [0.967, 2.679, 13.444], [2.527, 5.686, 24.977], [8.101, 0.438, 23.172], [6.627, 0.435, 24.559], [7.773, 9.189, 24.989], [10.281, 3.954, 20.828], [0.132, 0.439, 22.976], [8.316, 3.799, 19.557], [10.577, 2.2, 24.926], [2.851, 0.437, 23.168], [3.398, 6.803, 16.766], [5.382, 7.429, 22.974], [8.104, 7.442, 23.178], [5.379, 7.346, 20.888], [4.706, -0.24, 18.882], [8.127, 2.323, 17.311], [5.374, 3.934, 22.966], [2.521, 2.191, 24.978], [9.622, 0.313, 19.093], [8.334, 9.385, 19.768], [6.621, 9.293, 20.763], [4.536, 3.794, 14.469], [0.134, 7.453, 22.983], [3.317, 4.709, 18.81], [8.098, 3.943, 23.166], [3.965, 5.686, 23.449], [7.768, 2.188, 24.978], [9.216, 5.692, 23.462], [1.377, 3.941, 24.556], [2.727, 8.492, 16.085], [5.38, 0.431, 22.971], [1.92, -0.196, 20.369], [5.33, 5.68, 24.928], [4.92, 5.788, 17.738], [4.473, 7.451, 19.112], [2.923, 8.966, 19.358], [8.192, 5.903, 18.968], [5.326, 2.187, 24.925], [9.172, 7.655, 19.332], [10.296, 5.329, 19.231], [1.383, 7.442, 24.566], [1.378, 0.441, 24.56], [5.03, 4.865, 15.929], [3.967, 9.188, 23.454], [7.773, 5.685, 24.987], [9.211, 2.192, 23.452], [9.299, 5.721, 21.41], [10.583, 9.2, 24.947], [3.961, 2.188, 23.448], [1.33, 2.694, 20.408], [9.426, 2.171, 21.368], [9.693, 9.281, 21.284], [5.176, 0.426, 20.877], [2.272, 9.563, 17.601], [6.623, 3.936, 24.554], [0.27, 0.71, 20.777], [9.22, 9.192, 23.466], [2.852, 7.44, 23.171], [3.038, 4.076, 20.681], [4.104, 2.163, 21.209], [1.447, 5.294, 21.108], [9.202, 8.75, 15.604], [1.6, 7.487, 19.467], [1.692, 2.592, 15.189], [6.78, 6.41, 17.683], [5.603, 1.699, 17.421], [1.451, 5.66, 17.735], [4.584, 9.495, 16.244], [0.779, 1.096, 15.597], [1.815, 7.22, 12.064], [6.075, 2.541, 14.27], [0.887, 7.518, 16.297], [5.696, -0.061, 17.283], [4.573, 4.393, 12.381], [6.44, 0.466, 12.819], [8.084, 6.561, 14.52], [9.184, 0.388, 16.502], [1.128, 3.635, 16.498], [9.306, 5.976, 16.968], [2.43, 8.91, 14.142], [9.7, 7.007, 15.599], [3.262, 9.385, 11.718], [7.287, 9.764, 17.915], [1.241, 5.113, 12.755], [6.792, 0.248, 15.58], [9.716, 1.937, 12.36], [7.1, 2.738, 18.702]]}, "notes_on_the_results": {"known_limit": "Where our DFT code holds a lanthanide's 4f shell in the core, it uses pslibrary's PAW files with an added f projector. That projector was set by agreement with VASP, so a repeat in VASP isn't wholly independent. "}, "run_times": ["melt and quench of 2 cells with the learned potential PET-MAD, 64 runs (170 atoms): 2,180 to 5,684 s each on 4 vCPUs (AMD EPYC, Intel Xeon).", "r²SCAN relaxation in our DFT code, 128 runs (170 atoms): 143 to 1,262 s each on 16 vCPUs (AMD EPYC, Intel Xeon).", "HSE06 single point in our DFT code, 4 runs (170 atoms): 430 to 771 s each on 16 vCPUs (AMD EPYC, Intel Xeon)."]}